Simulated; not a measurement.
{"formula": "BaGa(BO3)F2", "space_group": "P6_3/m", "property": "point defect", "of": {"defect": "O on F's site"}, "method": {"name": "HSE06 supercell at one k-point, with the atoms held where r²SCAN left them after a search in PBEsol, and corrected for its size", "program": "VASP 6.6.1, with our DFT code for the band gap and the permittivities, and pydefect 0.10.1 for the correction", "known_error": "This sort of defect wasn't checked systematically, but donors' levels deeper than 0.1 eV were 0.3 eV from measured ones on average, and anion vacancies' 0.5 eV."}, "notes": ["Charges from +3 to −1 were calculated, in a supercell of 64 atoms whose images lie 9.6 Å apart. There, at one mean-value k-point, away from Γ, VASP relaxed 15 defect structures with PBEsol, and then, with r²SCAN, the best at each charge that the defect held. A relaxation stops, often at its first step in the second functional, once it is predicted to gain under 4 meV more in the first or 8 meV in the second, and that gain is counted. One that runs out of steps may have up to 50 meV left. The size correction (after Kumagai and Oba) uses a static permittivity of 9.4 to 10.1 by axis.", "Only the nearest neighbours are listed, so longer bonds may be left out.", "The remaining notes are on the crystal's structure and ground state.", "The gap in r²SCAN is typically 20 to 30% too narrow, by our tests."], "caution": "Some of these results are doubtful; see the notes after them.", "values": {"host_band_gap_eV": 7.21, "stable_charges": [2, 1, 0, -1], "transition_levels": [{"charges": "+2/+1", "above_valence_band_eV": 0.15, "below_conduction_band_eV": 7.06}, {"charges": "+1/0", "above_valence_band_eV": 1.87, "below_conduction_band_eV": 5.34}, {"charges": "0/-1", "above_valence_band_eV": 2.73, "below_conduction_band_eV": 4.48}]}, "structure": {"cell": {"a": 4.894, "c": 9.579}, "sites": [["Ba", "2b", 0, 0, 0], ["Ga", "2c", "1/3", "2/3", 0.25], ["B", "2d", "2/3", "1/3", 0.25], ["O", "6h", 0.3753, 0.0652, 0.25], ["F", "4f", "1/3", "2/3", 0.0457]], "relaxed_in": "r²SCAN", "starting_structure": "a measured one from the Crystallography Open Database"}, "ground_state": {"method": "r²SCAN", "program": "our DFT code", "energy_above_hull_meV_per_atom": 0, "magnetic_order": "none"}, "notes_on_the_results": {"notes": ["VASP then ran HSE06 on four of the defect's structures and on the perfect cell, with the atoms held. Those are the states that were stable in r²SCAN or might become so, and the hybrid hasn't tested any other charge. The valence-band top is the perfect cell's highest level, moved by r²SCAN's step from its k-point to the true top, and the gap of 7.2 eV is HSE06's by our DFT code.", "As the Fermi level rises through the gap, the defect's charge goes from +2 to +1, then 0, then −1. (+2/+1) lies 0.15 eV above the valence-band top and 7.06 eV below the conduction-band bottom. (+1/0) lies 1.87 eV above the valence-band top and 5.34 eV below the conduction-band bottom. (0/−1) lies 2.73 eV above the valence-band top and 4.48 eV below the conduction-band bottom.", "Counting from the valence-band top, the study from r²SCAN's energies, in the same gap, has (+2/+1) at 0.39 eV; (+1/0) at 1.63 eV; (0/−1) at 2.69 eV.", "At a charge of −1, it has 1 Ga at 1.82 Å, 3 Ba at 2.72 Å and 1 B at 2.81 Å, where F had 1 Ga at 1.96 Å, 1 B at 2.83 Å and 3 Ba at 2.86 Å. At a charge of 0, with one unpaired electron and 89% of the atoms' spin on one O, it has 1 Ga at 1.95 Å, 2 Ba at 2.81 Å and 1 B at 2.83 Å, where F had 1 Ga at 1.96 Å, 1 B at 2.83 Å and 3 Ba at 2.86 Å (of which 1 Ba is now 3.07 Å away). At a charge of +1, it has 1 O at 1.49 Å, 1 Ga at 1.84 Å and 2 Ba at 2.75 to 2.95 Å, where F had 1 Ga at 1.96 Å, 1 B at 2.83 Å and 3 Ba at 2.86 Å (of which 1 Ba is now 3.96 Å away and 1 B is now 3.61 Å away), and lies 1.1 Å off the site. At a charge of +2, with one unpaired electron and 74% of the atoms' spin on two O, it has 1 O at 1.37 Å, 1 Ga at 1.96 Å and 1 Ba at 2.80 Å, where F had 1 Ga at 1.96 Å, 1 B at 2.83 Å and 3 Ba at 2.86 Å (of which 2 Ba are now 3.15 to 4.03 Å away and 1 B is now 3.78 Å away), and lies 1.2 Å off the site.", "At a charge of +2, HSE06 leaves a force of 1.8 eV/Å, net of any in the perfect cell, on an atom, so that state might gain up to some tenths of an eV by relaxing.", "That near the valence-band top, and at so high a charge, (+2/+1) may not lie in the gap at all, given the error of the correction for the cell's size.", "In the study in r²SCAN, the last hole at a charge of +2 is bound hardly more deeply, if at all, than one that traps itself in the perfect crystal, which gains 1.03 eV with its self-interaction avoided. So it may belong or pass to the host, and that charge may not be stable. HSE06 often makes so wide a gap too narrow, by a few tenths of an eV or, in the widest, by over 2 eV, so levels may lie further from one edge or both than is given, and one just inside the true gap may be missed."]}, "run_times": {"this_property": ["Our DFT code, r²SCAN single point (16 atoms, 75 k-points): 12 s on 4 vCPUs (AMD EPYC).", "Our DFT code, HSE06 single point with band energies (16 atoms, 32 k-points, bands at 1 k-point): 29 s on 16 vCPUs (AMD EPYC).", "Our DFT code, r²SCAN single point with band energies (16 atoms, 108 k-points, bands at 4 k-points): 19 s on 4 vCPUs (Intel Xeon).", "Our DFT code, r²SCAN DFPT Γ-point phonons, permittivity and Born charges with their ground state (16 atoms, 75 k-points, further k-points of its own for the field's response): 20 s on 16 vCPUs (AMD EPYC).", "pydefect, finite-size charge corrections, 19 runs: 2 to 3 s each on 4 vCPUs, summing to 43 s.", "Its runs, timed or not, include those on the perfect crystal, and the semilocal search for the defect's structures."]}}